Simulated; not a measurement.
{"formula": "YPtAl3", "space_group": "Pnma", "property": "electric field gradients and quadrupole couplings", "method": {"name": "r²SCAN", "program": "dft", "known_error": "These runs use's own PAW data, which differ from the ground state's."}, "notes": ["The gradients are for atoms at rest. Vzz is the tensor's principal value of largest size. A coupling is the size of eQVzz/h, for the isotope's tabulated quadrupole moment Q (Stone, IAEA, INDC(NDS)-0833, 2021). A site's number counts its element's sites in the structure's order.", "Spin–orbit coupling is left out, which can move the gradients at and beside Pt. In our tests it moved some heavy elements' by next to nothing, and Bi's in Bi₂Se₃ by over half.", "We haven't compared a gradient at Pt with measurement, so the known error doesn't cover it."], "caution": "Some of these results are doubtful; see the notes after them.", "structure": {"cell": {"a": 8.309, "b": 4.175, "c": 10.867}, "sites": [["Y", "4c", 0.1879, 0.25, 0.0136], ["Pt", "4c", 0.1035, 0.25, 0.3559], ["Al", "4c", 0.059, 0.25, 0.586], ["Al", "4c", 0.3556, 0.25, 0.7184], ["Al", "4c", 0.389, 0.25, 0.2968]], "relaxed_in": "r²SCAN", "starting_structure": "a calculated one from the Alexandria database"}, "values": {"sites": {"Y": {"Vzz_1e21_V_per_m2": 4.48, "asymmetry": 0.56}, "Pt": {"Vzz_1e21_V_per_m2": -6.75, "asymmetry": 0.47, "Vzz_axis": "along b"}, "Al1": {"Vzz_1e21_V_per_m2": 1.75, "asymmetry": 0.54, "isotope": "27Al", "quadrupole_coupling_size_MHz": 6.22, "highest_NQR_line_MHz": 1.78}, "Al2": {"Vzz_1e21_V_per_m2": 2.71, "asymmetry": 0.25, "isotope": "27Al", "quadrupole_coupling_size_MHz": 9.62, "highest_NQR_line_MHz": 2.85}, "Al3": {"Vzz_1e21_V_per_m2": -4.53, "asymmetry": 0.55, "isotope": "27Al", "quadrupole_coupling_size_MHz": 16.1, "highest_NQR_line_MHz": 4.58}}}, "ground_state": {"method": "r²SCAN", "program": "dft", "energy_above_hull_meV_per_atom": 62, "magnetic_order": "none"}, "notes_on_the_results": {"notes": ["At Pt, a coarser mesh of k-points changes the gradient by 6%.", "By Löwdin's projections in the DFT code, Pt's d orbitals hold 9.01 electrons, and dxy + dx²−y² − (dxz + dyz)/2 − dz² is 0.00, with z along the axis of Vzz. These counts move charge from anions to cations, so they compare only between sites with like neighbours, and to about 0.03 electron. A positive imbalance makes Vzz more positive, but uneven p orbitals, which aren't counted, often outweigh it.", "The gradient at Pt is what is left of large parts that cancel.", "At Y, Al1, Al2 and Al3, a coarser mesh of k-points may change the gradient by up to a quarter, or by 0.04 × 10²¹ V/m² where it is small."]}, "run_times": {"this_property": ["r²SCAN single point with electric field gradients (20 atoms, 520 k-points): 3.4 min on 4 vCPUs (Intel Xeon).", "r²SCAN single point with electric field gradients on a coarser k-mesh as a check (20 atoms, 240 k-points): 93 s on 4 vCPUs (Intel Xeon).", "r²SCAN single point (20 atoms, 240 k-points): 16 s on 16 vCPUs (Intel Xeon).", "Together these used 24 vCPU-minutes."]}}